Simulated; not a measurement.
{"material": "amorphous SiO₂/largely crystalline HfO₂ with an oxide layer of 50% B and 50% Mo", "family": "dipole layers between amorphous silica and largely crystalline hafnia", "design": {"dopant": "Mo", "codopant": "B", "share": 50}, "added_cations_1e14_per_cm2": {"B": 3.63, "Mo": 3.63}, "method": "Learned potentials made this structure. NEP89 quenched the two films, and PET-MAD relaxed them, and then, with every mass set to 25 u, melted the middle of the stack at 5000 K, held it at 3200 K for 4.5 ps, cooled it to 1400 K in 9 ps and then to 100 K, and relaxed it. r²SCAN at 500 eV (PAW, Γ point, dipole correction) then relaxed it for up to 12 steps, towards 0.12 eV/Å. Atoms tagged 0 stayed where the potentials put them, and those tagged 2 moved as one body. The undoped stacks' and crystalline oxides' values were calculated beforehand in the DFT code, with the same PAW files. A threshold shift is the vacuum step of a blank, which is the same stack with a layer of HfO₂, less this stack's.", "check_against_measurements": "This method missed its check: for six elements, differences between mean shifts were 0.32 V off, where 0.25 was allowed and predicting no change gives 0.44. That supports a large change's direction, and not its size. The other quantities are unchecked. No measured shift was compared for B. No measured shift was compared for Mo.", "limits": "There is no silicon channel, gate metal or fixed charge, and the layer was put at the interface by hand. The potentials have no explicit long-range electrostatics. PET-MAD's energies favour large dipoles more than r²SCAN's do, so it probably exaggerates differences between layers. The slab's free faces can set its gap. The melt's height is fixed by an assumed volume for each oxide, which the added thickness mostly repeats.", "note": "This is one small glass. Its step scatters from glass to glass by 0.6 to 1.2 V, depending on the layer, so only the mean of many is a prediction. A state's shares are as the DFT code divides it among the atoms, and another division would give other shares.", "zero_of_the_shifts": "The blank only adds HfO₂ to HfO₂, which should shift nothing, yet its vacuum step lies 0.26 ± 0.05 V from that of the stack with no layer, for an unknown cause. So the zero of these shifts is unsure by about that much, and those from the blank were mostly more negative than the measured ones. This layer's mean shift is negative from the blank and positive from the stack with no layer, so the calculation doesn't show which way it moves a threshold.", "threshold_shift_of_all_cells_V": {"mean": -0.224, "standard_error": 0.072, "cells": 122, "mean_from_the_stack_with_no_layer": 0.048}, "r2SCAN": {"vacuum_step_hafnia_less_silica_eV": -1.258, "slab_gap_eV": 1.489, "highest_filled_state_shares": {"O": 0.95, "Si": 0.0, "Hf": 0.05, "Mo": 0.0, "B": 0.0}, "lowest_empty_state_shares": {"O": 0.35, "Si": 0.02, "Hf": 0.01, "Mo": 0.63, "B": 0.0}, "threshold_shift_V": -0.335, "largest_force_left_eV_per_angstrom": 0.088, "dopants": {"B": {"effective_coordination_number": 2.98, "oxygen_bond_angstrom": 1.371, "share_of_its_oxygens_on_Si": 0.3, "share_of_its_oxygens_on_Hf": 0.5}, "Mo": {"effective_coordination_number": 3.98, "oxygen_bond_angstrom": 1.788, "share_of_its_oxygens_on_Si": 0.2, "share_of_its_oxygens_on_Hf": 0.53}}, "Si_O_Si_bridges": 43, "oxygens_on_one_Si": 10, "O_O_bonds": 0}, "structure_from_the_learned_potentials": {"cell_angstrom": [10.5, 10.5, 30.0], "elements": "O O O Si O Si O Si O O O Si Si O Si O Si O O Si O O O Si Si O O O Si Si O Si O Si O Si O Si O Si O O Si O Si O O O O Si O O O O O O O O O O Si O Si O Si O O O O O Si O O O O O Hf O Hf Hf Hf Hf O O O O Hf O O Hf O O Hf O O Hf O O Hf O O O Hf O O O O Hf O Hf Hf O O O Hf O Hf O Hf O Hf O O Hf O O O O O O O O O O Hf Hf O Hf O Hf O O Hf O O O O O O Mo O B Mo O O O O O O B B B Mo O O O O O O Mo", "tags": "00010110010111000001011011011100011010101001101101001010110000110101000111112111221121212222221222112111212122122211121211122221211211212212211211111111111111111111111111", "positions_angstrom": [[5.747, 2.725, 7.793], [1.735, 3.892, 5.824], [0.318, 4.396, 7.971], [6.272, 3.063, 9.294], [6.294, 5.914, 7.653], [4.695, 3.614, 11.809], [1.539, 3.988, 10.212], [0.259, 4.372, 6.343], [9.318, 0.576, 5.562], [8.488, 6.147, 12.253], [5.131, 6.697, 5.557], [9.843, 9.59, 10.944], [0.701, 5.095, 9.371], [8.368, 5.033, 14.682], [8.843, 1.992, 6.223], [10.344, 5.91, 5.94], [7.461, 5.685, 8.755], [9.013, 8.357, 6.202], [1.593, 8.544, 7.926], [5.67, 9.192, 11.71], [6.5, 4.325, 5.602], [5.542, 9.036, 10.088], [1.438, 4.909, 16.865], [5.953, 2.95, 6.204], [1.643, 7.993, 9.425], [8.587, 8.57, 10.877], [3.918, 0.04, 8.789], [10.046, 5.644, 10.386], [10.088, 5.892, 12.026], [4.246, 8.96, 9.141], [9.634, 3.344, 5.733], [9.035, 6.769, 6.404], [1.346, 0.962, 8.595], [1.942, 4.314, 11.751], [5.754, 2.555, 12.441], [6.416, 5.857, 6.024], [0.555, 8.725, 10.333], [2.049, 9.017, 6.444], [6.89, 1.838, 10.172], [10.226, 0.905, 8.626], [7.114, 6.521, 10.067], [4.352, 7.884, 7.896], [3.193, 3.701, 6.552], [1.605, 6.408, 9.168], [7.712, 7.271, 11.366], [0.735, 9.336, 5.586], [3.064, 8.376, 10.084], [2.385, 7.205, 17.663], [9.304, 1.963, 7.792], [6.84, 1.545, 11.772], [8.743, 6.346, 7.977], [9.842, 10.011, 7.899], [0.515, 4.617, 12.54], [4.4, 3.028, 5.639], [8.29, 1.716, 12.534], [3.531, 5.275, 7.033], [6.502, 7.904, 12.221], [3.119, 3.231, 12.114], [7.236, 1.981, 5.888], [2.794, 10.474, 6.551], [9.833, 9.723, 6.299], [7.792, 6.409, 5.449], [1.72, 6.416, 16.388], [0.631, 7.262, 15.576], [3.943, 6.858, 6.659], [9.745, 0.542, 10.162], [7.516, 4.09, 9.072], [2.703, 5.756, 11.87], [2.828, 7.73, 5.846], [3.059, 2.506, 7.674], [2.815, 0.906, 7.904], [6.508, 0.017, 12.037], [2.08, 8.042, 20.756], [2.168, 2.187, 20.834], [7.089, 0.013, 18.665], [4.906, 5.086, 12.476], [0.456, 5.52, 24.121], [7.247, 0.418, 16.318], [9.266, 9.182, 19.018], [0.318, 1.394, 20.412], [2.207, 8.185, 23.016], [7.454, 5.521, 24.121], [2.517, 9.828, 16.976], [7.656, 2.553, 18.808], [7.456, 6.773, 22.537], [5.736, 2.746, 20.662], [9.205, 8.184, 23.019], [0.807, 10.334, 19.267], [7.453, 4.049, 22.733], [5.702, 2.934, 23.023], [0.454, 9.3, 22.733], [9.203, 4.373, 24.548], [7.456, 0.269, 24.127], [7.453, 1.523, 22.545], [3.208, 6.349, 15.598], [0.455, 0.268, 24.127], [5.71, 9.622, 24.548], [2.205, 4.371, 24.55], [1.956, 3.73, 18.383], [9.133, 2.692, 20.925], [7.458, 9.302, 22.73], [6.624, 3.811, 16.506], [7.554, 6.684, 20.42], [9.071, 0.185, 20.402], [5.7, 1.565, 24.499], [9.211, 7.972, 20.898], [2.203, 6.813, 24.488], [0.469, 8.593, 14.086], [5.705, 6.816, 24.49], [3.954, 5.521, 24.119], [7.399, 1.332, 20.44], [3.951, 4.048, 22.73], [9.203, 9.62, 24.551], [9.206, 1.563, 24.499], [9.004, 3.966, 19.258], [0.228, 2.789, 18.927], [2.231, 8.906, 18.877], [2.202, 1.561, 24.501], [0.563, 6.679, 20.433], [5.702, 4.375, 24.545], [4.048, 1.495, 20.41], [7.052, 5.001, 19.337], [4.486, 8.135, 18.258], [2.203, 2.931, 23.026], [0.454, 6.772, 22.535], [3.955, 6.774, 22.535], [2.207, 9.619, 24.546], [7.497, 8.051, 18.955], [9.207, 6.814, 24.493], [5.848, 7.825, 20.904], [0.722, 0.154, 14.894], [0.455, 1.521, 22.544], [5.605, 1.56, 17.698], [1.945, 2.15, 16.892], [9.203, 2.933, 23.024], [5.78, 3.497, 18.477], [3.952, 1.522, 22.543], [5.708, 8.185, 23.016], [3.709, 10.214, 19.536], [3.957, 0.268, 24.126], [3.959, 9.301, 22.732], [5.765, 0.199, 20.85], [5.674, 9.178, 19.503], [0.455, 4.048, 22.733], [4.257, 9.396, 12.466], [4.626, 5.191, 17.835], [8.844, 10.031, 14.777], [5.779, 7.116, 16.102], [5.047, 3.661, 10.201], [4.402, 6.742, 16.99], [9.182, 9.712, 17.103], [3.892, 6.017, 12.508], [9.598, 1.123, 13.713], [0.253, 7.844, 18.804], [0.41, 2.037, 13.228], [3.537, 0.965, 14.906], [4.064, 7.184, 13.14], [9.316, 5.515, 20.441], [0.199, 7.235, 12.684], [8.428, 10.195, 16.097], [6.647, 0.717, 17.511], [3.513, 8.436, 13.09], [8.276, 3.85, 15.859], [10.084, 9.987, 12.534], [2.346, 8.762, 13.693], [1.519, 5.111, 19.729], [8.97, 2.264, 15.128], [9.226, 4.43, 17.258], [3.802, 2.991, 18.942], [2.2, 0.703, 15.896]]}, "structure_after_r2SCAN": {"cell_angstrom": [10.5, 10.5, 30.0], "elements": "O O O Si O Si O Si O O O Si Si O Si O Si O O Si O O O Si Si O O O Si Si O Si O Si O Si O Si O Si O O Si O Si O O O O Si O O O O O O O O O O Si O Si O Si O O O O O Si O O O O O Hf O Hf Hf Hf Hf O O O O Hf O O Hf O O Hf O O Hf O O Hf O O O Hf O O O O Hf O Hf Hf O O O Hf O Hf O Hf O Hf O O Hf O O O O O O O O O O Hf Hf O Hf O Hf O O Hf O O O O O O Mo O B Mo O O O O O O B B B Mo O O O O O O Mo", "tags": "00010110010111000001011011011100011010101001101101001010110000110101000111112111221121212222221222112111212122122211121211122221211211212212211211111111111111111111111111", "positions_angstrom": [[5.747, 2.725, 7.793], [1.735, 3.892, 5.824], [0.318, 4.396, 7.971], [6.29, 3.045, 9.296], [6.294, 5.914, 7.653], [4.74, 3.576, 11.825], [1.564, 3.938, 10.206], [0.259, 4.372, 6.343], [9.318, 0.576, 5.562], [8.517, 6.142, 12.243], [5.131, 6.697, 5.557], [9.865, 9.522, 10.864], [0.738, 5.056, 9.37], [8.422, 4.632, 14.44], [8.843, 1.992, 6.223], [10.344, 5.91, 5.94], [7.461, 5.685, 8.755], [9.013, 8.357, 6.202], [1.593, 8.544, 7.926], [5.662, 9.17, 11.695], [6.5, 4.325, 5.602], [5.547, 9.019, 10.073], [1.581, 4.518, 16.658], [5.953, 2.95, 6.204], [1.669, 7.938, 9.396], [8.566, 8.567, 10.871], [3.918, 0.04, 8.789], [10.076, 5.6, 10.374], [10.108, 5.842, 12.008], [4.244, 8.96, 9.136], [9.634, 3.344, 5.733], [9.035, 6.769, 6.404], [1.346, 0.962, 8.595], [1.972, 4.252, 11.748], [5.842, 2.55, 12.451], [6.416, 5.857, 6.024], [0.52, 8.606, 10.26], [2.049, 9.017, 6.444], [6.938, 1.826, 10.169], [10.226, 0.905, 8.626], [7.116, 6.503, 10.077], [4.352, 7.884, 7.896], [3.193, 3.701, 6.552], [1.654, 6.356, 9.143], [7.713, 7.258, 11.372], [0.735, 9.336, 5.586], [3.064, 8.362, 10.073], [2.619, 6.788, 17.426], [9.304, 1.963, 7.792], [6.894, 1.508, 11.769], [8.743, 6.346, 7.977], [9.842, 10.011, 7.899], [0.54, 4.571, 12.532], [4.4, 3.028, 5.639], [8.376, 1.56, 12.515], [3.531, 5.275, 7.033], [6.503, 7.893, 12.223], [3.16, 3.18, 12.119], [7.236, 1.981, 5.888], [2.794, 10.474, 6.551], [9.833, 9.723, 6.299], [7.792, 6.409, 5.449], [1.888, 6.023, 16.172], [0.797, 6.932, 15.415], [3.943, 6.858, 6.659], [9.756, 0.502, 10.147], [7.516, 4.09, 9.072], [2.726, 5.696, 11.848], [2.828, 7.73, 5.846], [3.059, 2.506, 7.674], [2.815, 0.906, 7.904], [6.484, 0.001, 12.018], [2.29, 7.591, 20.483], [2.388, 1.716, 20.565], [7.39, -0.467, 18.441], [4.929, 5.051, 12.485], [0.674, 5.025, 23.856], [7.499, 0.059, 16.128], [9.465, 8.744, 18.785], [0.54, 0.956, 20.146], [2.425, 7.689, 22.752], [7.672, 5.025, 23.856], [2.641, 9.436, 16.692], [7.885, 2.122, 18.553], [7.674, 6.278, 22.273], [5.963, 2.278, 20.425], [9.423, 7.688, 22.754], [1.014, 9.899, 19.011], [7.671, 3.554, 22.469], [5.92, 2.438, 22.758], [0.672, 8.804, 22.469], [9.421, 3.877, 24.284], [7.674, -0.227, 23.862], [7.671, 1.027, 22.281], [3.346, 5.896, 15.345], [0.673, -0.228, 23.863], [5.927, 9.126, 24.284], [2.423, 3.875, 24.286], [2.182, 3.337, 18.153], [9.357, 2.238, 20.66], [7.676, 8.806, 22.465], [6.769, 3.331, 16.292], [7.756, 6.221, 20.161], [9.302, -0.262, 20.174], [5.918, 1.07, 24.235], [9.42, 7.516, 20.631], [2.421, 6.318, 24.224], [0.464, 8.424, 14.125], [5.923, 6.32, 24.226], [4.172, 5.025, 23.854], [7.622, 0.878, 20.183], [4.169, 3.552, 22.466], [9.421, 9.124, 24.287], [9.424, 1.068, 24.235], [9.238, 3.519, 19.01], [0.452, 2.366, 18.647], [2.426, 8.481, 18.623], [2.42, 1.065, 24.237], [0.757, 6.25, 20.174], [5.92, 3.88, 24.28], [4.274, 1.026, 20.138], [7.24, 4.541, 19.123], [4.773, 7.733, 17.886], [2.421, 2.435, 22.761], [0.672, 6.277, 22.271], [4.173, 6.278, 22.271], [2.425, 9.123, 24.282], [7.718, 7.578, 18.691], [9.425, 6.318, 24.228], [6.047, 7.356, 20.622], [0.844, 0.135, 14.688], [0.672, 1.025, 22.279], [5.821, 1.062, 17.607], [2.261, 1.783, 16.652], [9.421, 2.437, 22.76], [5.974, 3.076, 18.276], [4.17, 1.026, 22.279], [5.926, 7.689, 22.752], [3.915, 9.74, 19.284], [4.175, -0.228, 23.862], [4.177, 8.805, 22.468], [5.987, -0.266, 20.57], [5.9, 8.712, 19.231], [0.673, 3.552, 22.469], [4.231, 9.369, 12.42], [4.828, 4.771, 17.581], [9.083, 9.661, 14.57], [5.971, 6.577, 15.737], [5.066, 3.623, 10.212], [4.612, 6.3, 16.684], [9.442, 9.29, 16.854], [3.91, 5.977, 12.49], [9.834, 0.974, 13.534], [0.455, 7.404, 18.538], [0.514, 1.972, 12.912], [3.842, 0.61, 14.716], [4.064, 7.163, 13.087], [9.521, 5.067, 20.18], [0.239, 7.184, 12.644], [8.667, 9.82, 15.883], [6.903, 0.282, 17.342], [3.507, 8.412, 13.076], [8.421, 3.514, 15.683], [10.247, 9.898, 12.417], [2.374, 8.734, 13.749], [1.724, 4.682, 19.501], [9.246, 1.953, 15.054], [9.356, 4.183, 17.042], [4.015, 2.576, 18.725], [2.459, 0.359, 15.638]]}, "run_times": ["melt and quench of 2 cells with the learned potential PET-MAD, 64 runs (170 atoms): 2,168 to 5,358 s each on 4 vCPUs (AMD EPYC, Intel Xeon).", "r²SCAN relaxation, 128 runs (170 atoms): 112 to 1,341 s each on 16 vCPUs (AMD EPYC, Intel Xeon).", "HSE06 single point, 4 runs (170 atoms): 652 to 922 s each on 16 vCPUs (AMD EPYC, Intel Xeon)."]}